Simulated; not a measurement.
{"formula": "RbCuIn2Br8", "space_group": "R-3", "property": "refractive index and optical absorption", "method": {"name": "r²SCAN+rVV10 by independent particles, moved to HSE06's gap, without excitons, local fields, phonons or spin–orbit coupling", "program": "dft", "known_error": "In our tests on 54 crystals with direct gaps over 1.2 eV, it missed the refractive index measured below the gap by 3% on average, while Abbe numbers were about a quarter too high, and absorption near the edge was often only half the measured."}, "notes": ["The onsets share the error of HSE06's gap. In our tests on 80 compounds of Cu or Ag, HSE06 missed the measured gap by 0.35 eV on average, and was usually too narrow.", "The remaining notes are on the crystal's structure and ground state.", "r²SCAN binds monovalent Cu in halides too weakly against divalent Cu and the metal, by 0.3 to 0.5 eV for each Cu atom in our tests against measurement. So it makes the real CuCl, CuBr and CuI unstable, and halides with less Cu too stable.", "r²SCAN+rVV10 puts Cu's and Ag's filled d levels too high, so such a compound's gap is typically 1 to 2 eV too narrow, and can close."], "values": {"refractive_index_at_long_wavelengths": 1.94, "electronic_permittivity": 3.76, "refractive_index_at_589_nm": 2.02, "refractive_index_at_589_nm_by_polarisation": {"across c": 2.04, "along c": 1.97}, "birefringence_at_long_wavelengths": 0.051, "birefringence_at_589_nm": 0.071, "abbe_number": null, "onset_of_direct_absorption_at_1_per_μm_eV": 3.09, "onset_above_band_gap_eV": 0.52, "onset_of_direct_absorption_at_10_per_μm_eV": 3.36, "direct_absorption_at_589_nm_per_μm": 0, "efficiency_of_an_ideal_solar_cell_0.5_μm_thick_by_direct_absorption_percent": 4.8}, "structure": {"cell": {"a": 6.736, "c": 28.432}, "sites": [["Rb", "3a", 0, 0, 0], ["Cu", "3b", 0, 0, 0.5], ["In", "6c", 0, 0, 0.2447], ["Br", "6c", 0, 0, 0.3335], ["Br", "18f", -0.0015, 0.3612, 0.2205]], "relaxed_in": "r²SCAN+rVV10", "starting_structure": "a calculated one from the Alexandria database"}, "ground_state": {"method": "r²SCAN+rVV10", "program": "dft", "energy_above_hull_meV_per_atom": 58, "magnetic_order": "none"}, "notes_on_the_results": {"notes": ["Every transition is moved up by 1.28 eV, which makes the least direct gap 2.58 eV, as in HSE06. That is also its band gap, to within 0.02 eV.", "The transition across r²SCAN+rVV10's least direct gap, at Γ, is forbidden or nearly so: its Kane energy 2|p|²/m is under 0.01 eV. The first transition at that point whose mean Kane energy is 1 eV or more lies 1.77 eV higher.", "Direct absorption that is under 1 per μm, but can still matter in a thick piece, begins at the least direct gap of 2.58 eV.", "The polarisations' onsets lie close together: their spread, from where one reaches 1 per μm to where all do, is 0.04 eV.", "Up to 10 eV, the mean ε₂, smoothed by 0.1 eV, has 5 peaks, of which the lowest in energy and the most prominent are 2.6 at 3.5 eV, 1.0 at 4.1 eV, 3.5 at 6.3 eV and 4.8 at 8.6 eV.", "The mean index rises by 0.0773 from 656 to 486 nm, for an Abbe number of 13.2, which doesn't count, since the crystal absorbs at or near those wavelengths.", "Sunlight (AM1.5G) offers 5.5 mA/cm² above the band gap of 2.56 eV, of which a film 500 nm thick on a mirror, with no reflection at its front, absorbs 2.3. With only the radiative loss of a perfect absorber with that gap, a film's efficiency would be 4.8%."]}, "run_times": {"this_property": ["HSE06 single point with band energies (12 atoms, 49 k-points, bands at 3 k-points): 35 s on 16 vCPUs (Intel Xeon).", "r²SCAN+rVV10 single point with independent-particle optics (12 atoms, 49 k-points, 121 bands, k·p interpolation between the k-points): 57 s on 4 vCPUs (Intel Xeon).", "r²SCAN+rVV10 single point with independent-particle optics (12 atoms, 49 k-points, 1 k-point for the optics, 20 empty bands): 44 s on 4 vCPUs (Intel Xeon).", "Together these used 16 vCPU-minutes."]}}